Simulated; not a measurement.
{"material": "amorphous Zr₀.₇Er₀.₃O₁.₈₅ on Si", "family": "amorphous insulators on silicon, germanium and other cubic channels", "design": {"channel": "Si", "host": "Zr", "guest": "Er", "share": 0.3, "nitrogen": 0}, "what": "one cell of amorphous Zr₀.₇Er₀.₃O₁.₈₅", "formula": "Er10Zr24O63", "method": "Quenched from the melt with the learned potential PET-MAD, which also gave the vibrations, and relaxed with its cell in r²SCAN (our DFT code). The gap with vibrations is from one snapshot, so its difference from the gap at rest is noisy. A gap is at Γ. It passes over one filled level for every 20 anions, and up to as many empty ones that are spread over fewer than ten atoms. The optical permittivity is from r²SCAN in VASP.", "check_against_measurements": {"summary": "This method failed its check, against internal photoemission from one group on 12 channels and photoemission from seven groups on silicon. Between channels, a change in the insulator's conduction edge over the channel's valence edge was 0.68 eV off (root mean square), where 0.5 was allowed and predicting no change gives 0.70. A change of insulator was 0.69 eV off for electrons, against 0.64, and 0.87 for holes, against 0.92. Without silica, both were about twice as far off as predicting no change. Against internal photoemission, the conduction edges of insulators other than silica lay 0.5 eV too low on silicon, on average, and 0.5 eV too high on germanium. Barriers for holes were 0.7 eV too high on average, and Al₂O₃'s and HfO₂'s on silicon 0.9 to 2.3 eV too high. Nine of the alloy channels weren't compared, SiGe among them. The channel's gap, which the barrier for electrons subtracts, is unchecked, as are the density, the permittivity and the bonds.", "properties": {}}, "known_limit": "Where our DFT code holds a lanthanide's 4f shell in the core, it uses pslibrary's PAW files with an added f projector. That projector was set by agreement with VASP, so a repeat in VASP isn't wholly independent.", "caveats": ["The learned potential treated Er as Y. DFT has Er with its 4f shell in the core, so the edges leave out any 4f levels.", "By our own rule, a cell is partly crystallised if its cations' strongest Bragg peak is over half a perfect crystal's. Glassy ones have 0.15 to 0.4 of it, and some lie between.", "The hybrid's gaps of these glasses can miss those of real films by about 2 eV either way. Silica's is 9.9 eV against a measured 8.9 (Afanas'ev and Stesmans, 2000)."], "quench_ps": 14.4, "partly_crystallised": true, "density_g_cm3": 6.488, "optical_permittivity_zz": 4.425, "gap_ev": {"r2scan": 4.321, "hse06": 5.407, "dielectric_dependent_pbe0": 5.944, "dielectric_dependent_pbe0_with_vibrations": 5.764}, "cations": {"Er": {"anions_around": 7.1, "median_bond_angstrom": 2.294}, "Zr": {"anions_around": 6.458, "median_bond_angstrom": 2.127}}, "largest_force_left_ev_angstrom": 0.035, "structure_from_learned_potential": {"lattice_angstrom": [[10.803, 0.0, 0.0], [0.0, 10.803, 0.0], [0.0, 0.0, 10.803]], "sites_fractional": [["O", 0.7262, 0.2475, 0.2767], ["Er", 0.6362, 0.8772, 0.9386], ["Er", 0.2332, 0.4116, 0.2017], ["Er", 0.7839, 0.1012, 0.4137], ["O", 0.5746, 0.0078, 0.0985], ["O", 0.1079, 0.4898, 0.516], ["O", 0.6105, 0.5102, 0.7489], ["Zr", 0.9448, 0.9038, 0.9257], ["O", 0.253, 0.2957, 0.3769], ["Zr", 0.3226, 0.2956, 0.5527], ["O", 0.5085, 0.279, 0.6986], ["O", 0.7158, 0.5313, 0.2446], ["Er", 0.2763, 0.8421, 0.9064], ["O", 0.9109, 0.5347, 0.9334], ["O", 0.9122, 0.7838, 0.0921], ["O", 0.1706, 0.4972, 0.0172], ["O", 0.3701, 0.1049, 0.5519], ["Zr", 0.6316, 0.8674, 0.5578], ["O", 0.0771, 0.2565, 0.2069], ["O", 0.5945, 0.9958, 0.4223], ["O", 0.3368, 0.4868, 0.6054], ["Er", 0.889, 0.378, 0.2428], ["O", 0.391, 0.423, 0.8697], ["Zr", 0.6377, 0.3778, 0.6065], ["O", 0.1322, 0.0223, 0.2364], ["Zr", 0.5933, 0.8967, 0.2605], ["Zr", 0.3048, 0.9022, 0.5353], ["O", 0.8019, 0.7936, 0.8634], ["O", 0.1298, 0.2318, 0.5625], ["Zr", 0.5634, 0.3419, 0.8995], ["O", 0.8415, 0.4393, 0.6763], ["O", 0.0673, 0.2455, 0.9271], ["O", 0.1866, 0.7382, 0.5175], ["O", 0.998, 0.6863, 0.6793], ["Zr", 0.1598, 0.5972, 0.6677], ["Zr", 0.571, 0.6052, 0.1505], ["O", 0.7779, 0.0278, 0.9218], ["O", 0.9024, 0.4976, 0.4226], ["O", 0.3009, 0.0015, 0.0553], ["Zr", 0.7656, 0.6271, 0.4194], ["O", 0.9455, 0.2561, 0.4096], ["O", 0.7314, 0.2834, 0.8391], ["O", 0.9589, 0.0262, 0.0799], ["Zr", 0.0256, 0.6344, 0.047], ["Zr", 0.9114, 0.3494, 0.8775], ["Zr", 0.968, 0.9044, 0.2365], ["Zr", 0.2953, 0.771, 0.2332], ["O", 0.7414, 0.233, 0.566], ["O", 0.0922, 0.4372, 0.761], ["Zr", 0.4372, 0.0947, 0.7296], ["O", 0.3451, 0.7339, 0.0667], ["O", 0.4901, 0.7722, 0.8589], ["O", 0.5641, 0.5338, 0.9793], ["O", 0.0354, 0.5238, 0.2161], ["O", 0.4884, 0.1575, 0.9014], ["Zr", 0.4593, 0.599, 0.8219], ["Zr", 0.4309, 0.1315, 0.0808], ["O", 0.0863, 0.7639, 0.9294], ["O", 0.4499, 0.4661, 0.2311], ["O", 0.4769, 0.7163, 0.2835], ["O", 0.2675, 0.215, 0.7584], ["O", 0.4442, 0.1745, 0.2587], ["O", 0.3256, 0.9457, 0.7341], ["Er", 0.9684, 0.8633, 0.5692], ["Zr", 0.2161, 0.3651, 0.8906], ["Zr", 0.1063, 0.1059, 0.7254], ["O", 0.9687, 0.0095, 0.3988], ["O", 0.5778, 0.281, 0.0783], ["O", 0.9542, 0.9769, 0.746], ["O", 0.341, 0.9094, 0.3538], ["O", 0.2815, 0.6597, 0.7911], ["O", 0.8601, 0.3068, 0.0517], ["O", 0.4569, 0.7769, 0.5564], ["O", 0.7921, 0.9697, 0.569], ["O", 0.1365, 0.9865, 0.5785], ["O", 0.639, 0.7727, 0.1129], ["Zr", 0.1062, 0.1606, 0.3699], ["Er", 0.7555, 0.134, 0.0904], ["Er", 0.7792, 0.0987, 0.7291], ["Zr", 0.5492, 0.3156, 0.2838], ["O", 0.4966, 0.3382, 0.4648], ["O", 0.5939, 0.9856, 0.7164], ["O", 0.7537, 0.7222, 0.5927], ["O", 0.2788, 0.2574, 0.0537], ["O", 0.952, 0.223, 0.7181], ["O", 0.9329, 0.7491, 0.3907], ["Zr", 0.0707, 0.6194, 0.3776], ["Er", 0.817, 0.625, 0.7602], ["O", 0.775, 0.9791, 0.239], ["Er", 0.4271, 0.5899, 0.4508], ["O", 0.6823, 0.7845, 0.378], ["Zr", 0.975, 0.361, 0.5685], ["Zr", 0.1352, 0.1131, 0.0648], ["O", 0.1066, 0.7613, 0.2253], ["O", 0.1241, 0.0089, 0.8993], ["O", 0.2571, 0.596, 0.3187], ["O", 0.6236, 0.5305, 0.489]]}, "structure_after_r2scan": {"lattice_angstrom": [[10.859, 0.001, 0.045], [0.001, 10.491, -0.017], [0.045, -0.017, 10.941]], "sites_fractional": [["O", 0.7268, 0.2454, 0.2772], ["Er", 0.6377, 0.8775, 0.9427], ["Er", 0.232, 0.4118, 0.2003], ["Er", 0.7869, 0.1014, 0.4137], ["O", 0.5785, 0.0079, 0.097], ["O", 0.0997, 0.486, 0.5197], ["O", 0.6102, 0.5207, 0.7477], ["Zr", 0.9436, 0.9041, 0.9264], ["O", 0.2523, 0.2941, 0.3738], ["Zr", 0.3172, 0.2953, 0.5471], ["O", 0.5208, 0.2763, 0.7043], ["O", 0.7173, 0.5286, 0.2455], ["Er", 0.2736, 0.8422, 0.9071], ["O", 0.912, 0.538, 0.9311], ["O", 0.9095, 0.7826, 0.0906], ["O", 0.1736, 0.4989, 0.0213], ["O", 0.371, 0.1012, 0.554], ["Zr", 0.6318, 0.8694, 0.5558], ["O", 0.0801, 0.2564, 0.206], ["O", 0.599, 0.0017, 0.4219], ["O", 0.333, 0.4883, 0.5926], ["Er", 0.8901, 0.3751, 0.2433], ["O", 0.3944, 0.4242, 0.8683], ["Zr", 0.6397, 0.3827, 0.6086], ["O", 0.1295, 0.0161, 0.234], ["Zr", 0.596, 0.9008, 0.2598], ["Zr", 0.3025, 0.902, 0.5358], ["O", 0.7987, 0.7928, 0.8666], ["O", 0.1252, 0.227, 0.5588], ["Zr", 0.5663, 0.3414, 0.9015], ["O", 0.8391, 0.4435, 0.6741], ["O", 0.0712, 0.2488, 0.931], ["O", 0.1845, 0.7334, 0.5162], ["O", 0.998, 0.6916, 0.6814], ["Zr", 0.1599, 0.5981, 0.6657], ["Zr", 0.5736, 0.6024, 0.1525], ["O", 0.7775, 0.0314, 0.9218], ["O", 0.9004, 0.4924, 0.4202], ["O", 0.2997, 0.9948, 0.0612], ["Zr", 0.7664, 0.6247, 0.4196], ["O", 0.9451, 0.2522, 0.4027], ["O", 0.7351, 0.2856, 0.8425], ["O", 0.9571, 0.0292, 0.0796], ["Zr", 0.0274, 0.6327, 0.05], ["Zr", 0.9144, 0.3499, 0.8821], ["Zr", 0.9658, 0.9014, 0.2354], ["Zr", 0.2914, 0.7775, 0.2257], ["O", 0.7565, 0.2406, 0.5651], ["O", 0.0952, 0.4421, 0.7673], ["Zr", 0.4373, 0.0946, 0.7309], ["O", 0.3384, 0.7271, 0.0625], ["O", 0.4844, 0.7863, 0.8646], ["O", 0.5649, 0.5351, 0.9813], ["O", 0.0371, 0.5181, 0.2181], ["O", 0.4846, 0.1535, 0.9026], ["Zr", 0.461, 0.606, 0.8274], ["Zr", 0.4303, 0.1301, 0.0812], ["O", 0.0863, 0.763, 0.931], ["O", 0.4513, 0.4664, 0.2387], ["O", 0.4738, 0.7254, 0.2764], ["O", 0.2673, 0.2208, 0.7522], ["O", 0.4488, 0.1642, 0.2585], ["O", 0.3151, 0.9498, 0.7367], ["Er", 0.9642, 0.8638, 0.5675], ["Zr", 0.2184, 0.3692, 0.8899], ["Zr", 0.11, 0.1008, 0.7251], ["O", 0.9679, 0.0058, 0.3988], ["O", 0.5792, 0.2795, 0.0792], ["O", 0.953, 0.9743, 0.7461], ["O", 0.3285, 0.9116, 0.3581], ["O", 0.2841, 0.661, 0.7873], ["O", 0.8622, 0.3068, 0.0554], ["O", 0.4573, 0.7777, 0.5519], ["O", 0.7933, 0.974, 0.5693], ["O", 0.1321, 0.9818, 0.5779], ["O", 0.6428, 0.7725, 0.1129], ["Zr", 0.1057, 0.1564, 0.3679], ["Er", 0.7555, 0.1344, 0.0916], ["Er", 0.7816, 0.099, 0.7302], ["Zr", 0.55, 0.311, 0.2898], ["O", 0.4975, 0.3298, 0.4686], ["O", 0.5957, 0.9869, 0.713], ["O", 0.7574, 0.723, 0.5914], ["O", 0.2812, 0.2585, 0.0559], ["O", 0.9543, 0.2224, 0.7228], ["O", 0.9332, 0.7476, 0.3898], ["Zr", 0.0723, 0.6155, 0.3792], ["Er", 0.8222, 0.6287, 0.7578], ["O", 0.7766, 0.9811, 0.2395], ["Er", 0.4253, 0.5933, 0.4434], ["O", 0.6798, 0.7833, 0.3775], ["Zr", 0.9647, 0.3526, 0.5664], ["Zr", 0.1343, 0.1131, 0.0662], ["O", 0.1038, 0.7572, 0.2201], ["O", 0.1245, 0.0088, 0.9002], ["O", 0.2572, 0.597, 0.316], ["O", 0.6183, 0.532, 0.4861]]}, "run_times": ["r²SCAN and HSE06 on the channel's crystal in our DFT code (8 atoms): 26 s on 16 vCPUs (Intel Xeon).", "melt, quench and vibrations of the glass with PET-MAD, 6 runs (97 atoms): 1,962 to 2,021 s each on 4 vCPUs (AMD EPYC).", "r²SCAN relaxation of the glass in our DFT code, 6 runs (97 atoms): 93 to 653 s each on 16 vCPUs (AMD EPYC, Intel Xeon).", "levels of the glass in our DFT code, once with HSE06 and twice with dielectric-dependent PBE0, 6 runs (97 atoms): 244 to 417 s each on 16 vCPUs (AMD EPYC, Intel Xeon).", "melt and quench of the insulator on the channel with PET-MAD, 10 runs (218 atoms): 455 to 1,350 s each on 16 vCPUs (AMD EPYC, Intel Xeon).", "r²SCAN relaxation of the stack in our DFT code, 10 runs (218 atoms): 136 to 282 s each on 16 vCPUs (AMD EPYC, Intel Xeon)."]}